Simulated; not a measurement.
{"material": "amorphous Ti₀.₆Mg₀.₄O₁.₆ on GaN", "family": "amorphous insulators on GaN and silicon carbide", "design": {"channel": "GaN", "host": "Ti", "guest": "Mg", "share": 0.4, "nitrogen": 0}, "what": "one periodic stack of amorphous Ti₀.₆Mg₀.₄O₁.₆ and GaN(0001), with two interfaces", "formula": "Ga120Mg18Ti27H18N120O81", "method": "Quenched from the melt with the learned potential PET-MAD, and partly relaxed in r²SCAN with the channel's inner planes held. The barriers use this stack's line-up, HSE06 edges for the channel, and dielectric-dependent PBE0 edges for the vibrating glass. The channel is two mirrored halves, whose backs are capped with hydrogen and face each other across a gap.", "check_against_measurements": {"summary": "Barriers for holes were compared with 18 photoemission values from three groups, mostly of simple oxides on GaN. A change of insulator within one group's values was 0.63 eV off, against 1.03 eV for predicting no change, but among the metal oxides alone it was hardly better than predicting no change. Barriers for electrons failed the same check (1.6 eV off, no better than no change), and oxynitrides, the interface's own dipole and the other properties are unchecked.", "properties": {"barrier for holes": {"bar": "missed, with an error in a change of 0.63 eV, where 0.5 was allowed and predicting no change gives 1.03", "least_change_taken_as_resolved": "0.65 eV"}}, "failed": {"barrier for electrons": "an error in a change of 1.63 eV, against a bar of 0.50 and 1.60 for predicting no change"}}, "caveats": ["The hybrid's gaps of these glasses can miss those of real films by about 2 eV either way. Silica's is 9.9 eV against a measured 8.9 (Afanas'ev and Stesmans, 2000), and MgO's barriers on GaN are 2.3 eV for holes and 0.1 for electrons, against a measured 1.2 and 2.8 (Supardan and colleagues, 2019)."], "caution": "Some of these results are doubtful; see the notes after them.", "against_photoemission": "This very pair wasn't compared. In the check's TiO₂ on GaN, the insulator's conduction edge over the channel's valence edge is 0.53 eV above one group's measured value, and the barrier for holes is 0.34 eV above one group's measured value. This design may miss by another amount.", "quench_ps": 14.1, "barriers_ev": {"electrons": 1.028, "holes": 1.0}, "r2scan_gap_at_one_k_point_ev": 2.428, "largest_force_left_ev_angstrom": 0.122, "structure_from_learned_potential": {"lattice_angstrom": [[9.567, 5.524, 0.0], [-9.567, 5.524, 0.0], [0.0, 0.0, 46.225]], "sites_fractional": [["Ga", 0.999, 0.5061, 0.6077], ["Ga", 0.1665, 0.8416, 0.6049], ["Ga", 0.9967, 0.0068, 0.6071], ["Ga", 0.1659, 0.3404, 0.6065], ["Ga", 0.334, 0.6718, 0.6089], ["Ga", 0.3375, 0.1767, 0.6076], ["Ga", 0.4996, 0.507, 0.6064], ["Ga", 0.667, 0.8436, 0.6066], ["Ga", 0.4988, 0.0061, 0.6065], ["Ga", 0.6691, 0.3442, 0.6072], ["Ga", 0.8345, 0.6756, 0.6059], ["Ga", 0.8329, 0.174, 0.6065], ["N", 0.1663, 0.6723, 0.5941], ["N", 0.3339, 0.0088, 0.5926], ["N", 0.1672, 0.1721, 0.5944], ["N", 0.333, 0.5051, 0.5929], ["N", 0.4985, 0.8391, 0.5928], ["N", 0.5024, 0.3415, 0.5927], ["N", 0.6666, 0.6742, 0.5932], ["N", 0.8339, 0.0087, 0.5924], ["N", 0.6665, 0.1752, 0.5934], ["N", 0.8349, 0.5085, 0.593], ["N", 0.999, 0.8416, 0.5922], ["N", 0.999, 0.34, 0.5928], ["Ga", 0.1669, 0.6668, 0.5514], ["Ga", 0.334, 0.0016, 0.5506], ["Ga", 0.1669, 0.1672, 0.5514], ["Ga", 0.3335, 0.501, 0.5509], ["Ga", 0.4995, 0.8336, 0.551], ["Ga", 0.5005, 0.3342, 0.5508], ["Ga", 0.6665, 0.6676, 0.5509], ["Ga", 0.8334, 0.0009, 0.5506], ["Ga", 0.6666, 0.1677, 0.551], ["Ga", 0.8337, 0.5007, 0.5508], ["Ga", 0.9996, 0.8344, 0.5504], ["Ga", 0.9997, 0.3341, 0.5508], ["N", 0.0, 0.5, 0.5369], ["N", 0.1667, 0.8333, 0.5369], ["N", 0.0, 0.0, 0.5369], ["N", 0.1667, 0.3333, 0.5369], ["N", 0.3333, 0.6667, 0.5369], ["N", 0.3333, 0.1667, 0.5369], ["N", 0.5, 0.5, 0.5369], ["N", 0.6667, 0.8333, 0.5369], ["N", 0.5, 0.0, 0.5369], ["N", 0.6667, 0.3333, 0.5369], ["N", 0.8333, 0.6667, 0.5369], ["N", 0.8333, 0.1667, 0.5369], ["Ga", 0.0, 0.5, 0.4946], ["Ga", 0.1667, 0.8333, 0.4946], ["Ga", 0.0, 0.0, 0.4946], ["Ga", 0.1667, 0.3333, 0.4946], ["Ga", 0.3333, 0.6667, 0.4946], ["Ga", 0.3333, 0.1667, 0.4946], ["Ga", 0.5, 0.5, 0.4946], ["Ga", 0.6667, 0.8333, 0.4946], ["Ga", 0.5, 0.0, 0.4946], ["Ga", 0.6667, 0.3333, 0.4946], ["Ga", 0.8333, 0.6667, 0.4946], ["Ga", 0.8333, 0.1667, 0.4946], ["N", 0.1667, 0.6667, 0.4808], ["N", 0.3333, 1.0, 0.4808], ["N", 0.1667, 0.1667, 0.4808], ["N", 0.3333, 0.5, 0.4808], ["N", 0.5, 0.8333, 0.4808], ["N", 0.5, 0.3333, 0.4808], ["N", 0.6667, 0.6667, 0.4808], ["N", 0.8333, 1.0, 0.4808], ["N", 0.6667, 0.1667, 0.4808], ["N", 0.8333, 0.5, 0.4808], ["N", 0.0, 0.8333, 0.4808], ["N", 1.0, 0.3333, 0.4808], ["Ga", 0.1667, 0.6667, 0.4384], ["Ga", 0.3333, 1.0, 0.4384], ["Ga", 0.1667, 0.1667, 0.4384], ["Ga", 0.3333, 0.5, 0.4384], ["Ga", 0.5, 0.8333, 0.4384], ["Ga", 0.5, 0.3333, 0.4384], ["Ga", 0.6667, 0.6667, 0.4384], ["Ga", 0.8333, 1.0, 0.4384], ["Ga", 0.6667, 0.1667, 0.4384], ["Ga", 0.8333, 0.5, 0.4384], ["Ga", 0.0, 0.8333, 0.4384], ["Ga", 1.0, 0.3333, 0.4384], ["N", 0.0, 0.5, 0.4246], ["N", 0.1667, 0.8333, 0.4246], ["N", 0.0, 0.0, 0.4246], ["N", 0.1667, 0.3333, 0.4246], ["N", 0.3333, 0.6667, 0.4246], ["N", 0.3333, 0.1667, 0.4246], ["N", 0.5, 0.5, 0.4246], ["N", 0.6667, 0.8333, 0.4246], ["N", 0.5, 0.0, 0.4246], ["N", 0.6667, 0.3333, 0.4246], ["N", 0.8333, 0.6667, 0.4246], ["N", 0.8333, 0.1667, 0.4246], ["Ga", 0.0, 0.5, 0.3822], ["Ga", 0.1667, 0.8333, 0.3822], ["Ga", 0.0, 0.0, 0.3822], ["Ga", 0.1667, 0.3333, 0.3822], ["Ga", 0.3333, 0.6667, 0.3822], ["Ga", 0.3333, 0.1667, 0.3822], ["Ga", 0.5, 0.5, 0.3822], ["Ga", 0.6667, 0.8333, 0.3822], ["Ga", 0.5, 0.0, 0.3822], ["Ga", 0.6667, 0.3333, 0.3822], ["Ga", 0.8333, 0.6667, 0.3822], ["Ga", 0.8333, 0.1667, 0.3822], ["N", 0.1667, 0.6667, 0.3684], ["N", 0.3333, 1.0, 0.3684], ["N", 0.1667, 0.1667, 0.3684], ["N", 0.3333, 0.5, 0.3684], ["N", 0.5, 0.8333, 0.3684], ["N", 0.5, 0.3333, 0.3684], ["N", 0.6667, 0.6667, 0.3684], ["N", 0.8333, 1.0, 0.3684], ["N", 0.6667, 0.1667, 0.3684], ["N", 0.8333, 0.5, 0.3684], ["N", 0.0, 0.8333, 0.3684], ["N", 1.0, 0.3333, 0.3684], ["H", 0.3333, 1.0, 0.3463], ["H", 0.1667, 0.1667, 0.3463], ["H", 0.3333, 0.5, 0.3463], ["H", 0.5, 0.8333, 0.3463], ["H", 0.6667, 0.6667, 0.3463], ["H", 0.6667, 0.1667, 0.3463], ["H", 0.8333, 0.5, 0.3463], ["H", 0.0, 0.8333, 0.3463], ["H", 1.0, 0.3333, 0.3463], ["Ga", 0.9988, 0.4961, 0.0004], ["Ga", 0.1675, 0.8297, 0.9993], ["Ga", 0.998, 0.9948, 0.9995], ["Ga", 0.1662, 0.3304, 0.0007], ["Ga", 0.3314, 0.6627, 0.0014], ["Ga", 0.3285, 0.163, 0.9993], ["Ga", 0.4994, 0.497, 0.0013], ["Ga", 0.6678, 0.832, 0.0], ["Ga", 0.4972, 0.9966, 0.9997], ["Ga", 0.6633, 0.3254, 0.0009], ["Ga", 0.8325, 0.6631, 0.0005], ["Ga", 0.8284, 0.16, 0.9994], ["N", 0.1646, 0.6633, 0.0143], ["N", 0.3306, 0.9969, 0.0137], ["N", 0.1626, 0.1627, 0.0141], ["N", 0.333, 0.497, 0.0144], ["N", 0.4977, 0.8302, 0.0141], ["N", 0.497, 0.3279, 0.0139], ["N", 0.6667, 0.6642, 0.0143], ["N", 0.8349, 0.9989, 0.0141], ["N", 0.6641, 0.1615, 0.0142], ["N", 0.8312, 0.4946, 0.0137], ["N", 0.0002, 0.829, 0.0132], ["N", 0.997, 0.3284, 0.0133], ["Ga", 0.1665, 0.6667, 0.0563], ["Ga", 0.3331, 0.9997, 0.0558], ["Ga", 0.1662, 0.1659, 0.056], ["Ga", 0.3334, 0.4997, 0.0565], ["Ga", 0.5001, 0.8334, 0.056], ["Ga", 0.4993, 0.3321, 0.0561], ["Ga", 0.6669, 0.6668, 0.0563], ["Ga", 0.834, 0.0002, 0.056], ["Ga", 0.6664, 0.1657, 0.0562], ["Ga", 0.8332, 0.4993, 0.0561], ["Ga", 0.0005, 0.8332, 0.0558], ["Ga", 0.9994, 0.3323, 0.0558], ["N", 0.0, 0.5, 0.07], ["N", 0.1667, 0.8333, 0.07], ["N", 0.0, 0.0, 0.07], ["N", 0.1667, 0.3333, 0.07], ["N", 0.3333, 0.6667, 0.07], ["N", 0.3333, 0.1667, 0.07], ["N", 0.5, 0.5, 0.07], ["N", 0.6667, 0.8333, 0.07], ["N", 0.5, 0.0, 0.07], ["N", 0.6667, 0.3333, 0.07], ["N", 0.8333, 0.6667, 0.07], ["N", 0.8333, 0.1667, 0.07], ["Ga", 0.0, 0.5, 0.1124], ["Ga", 0.1667, 0.8333, 0.1124], ["Ga", 0.0, 0.0, 0.1124], ["Ga", 0.1667, 0.3333, 0.1124], ["Ga", 0.3333, 0.6667, 0.1124], ["Ga", 0.3333, 0.1667, 0.1124], ["Ga", 0.5, 0.5, 0.1124], ["Ga", 0.6667, 0.8333, 0.1124], ["Ga", 0.5, 0.0, 0.1124], ["Ga", 0.6667, 0.3333, 0.1124], ["Ga", 0.8333, 0.6667, 0.1124], ["Ga", 0.8333, 0.1667, 0.1124], ["N", 0.1667, 0.6667, 0.1262], ["N", 0.3333, 1.0, 0.1262], ["N", 0.1667, 0.1667, 0.1262], ["N", 0.3333, 0.5, 0.1262], ["N", 0.5, 0.8333, 0.1262], ["N", 0.5, 0.3333, 0.1262], ["N", 0.6667, 0.6667, 0.1262], ["N", 0.8333, 1.0, 0.1262], ["N", 0.6667, 0.1667, 0.1262], ["N", 0.8333, 0.5, 0.1262], ["N", 0.0, 0.8333, 0.1262], ["N", 1.0, 0.3333, 0.1262], ["Ga", 0.1667, 0.6667, 0.1686], ["Ga", 0.3333, 1.0, 0.1686], ["Ga", 0.1667, 0.1667, 0.1686], ["Ga", 0.3333, 0.5, 0.1686], ["Ga", 0.5, 0.8333, 0.1686], ["Ga", 0.5, 0.3333, 0.1686], ["Ga", 0.6667, 0.6667, 0.1686], ["Ga", 0.8333, 1.0, 0.1686], ["Ga", 0.6667, 0.1667, 0.1686], ["Ga", 0.8333, 0.5, 0.1686], ["Ga", 0.0, 0.8333, 0.1686], ["Ga", 1.0, 0.3333, 0.1686], ["N", 0.0, 0.5, 0.1824], ["N", 0.1667, 0.8333, 0.1824], ["N", 0.0, 0.0, 0.1824], ["N", 0.1667, 0.3333, 0.1824], ["N", 0.3333, 0.6667, 0.1824], ["N", 0.3333, 0.1667, 0.1824], ["N", 0.5, 0.5, 0.1824], ["N", 0.6667, 0.8333, 0.1824], ["N", 0.5, 0.0, 0.1824], ["N", 0.6667, 0.3333, 0.1824], ["N", 0.8333, 0.6667, 0.1824], ["N", 0.8333, 0.1667, 0.1824], ["Ga", 0.0, 0.5, 0.2247], ["Ga", 0.1667, 0.8333, 0.2247], ["Ga", 0.0, 0.0, 0.2247], ["Ga", 0.1667, 0.3333, 0.2247], ["Ga", 0.3333, 0.6667, 0.2247], ["Ga", 0.3333, 0.1667, 0.2247], ["Ga", 0.5, 0.5, 0.2247], ["Ga", 0.6667, 0.8333, 0.2247], ["Ga", 0.5, 0.0, 0.2247], ["Ga", 0.6667, 0.3333, 0.2247], ["Ga", 0.8333, 0.6667, 0.2247], ["Ga", 0.8333, 0.1667, 0.2247], ["N", 0.1667, 0.6667, 0.2386], ["N", 0.3333, 1.0, 0.2386], ["N", 0.1667, 0.1667, 0.2386], ["N", 0.3333, 0.5, 0.2386], ["N", 0.5, 0.8333, 0.2386], ["N", 0.5, 0.3333, 0.2386], ["N", 0.6667, 0.6667, 0.2386], ["N", 0.8333, 1.0, 0.2386], ["N", 0.6667, 0.1667, 0.2386], ["N", 0.8333, 0.5, 0.2386], ["N", 0.0, 0.8333, 0.2386], ["N", 1.0, 0.3333, 0.2386], ["H", 0.3333, 1.0, 0.2607], ["H", 0.1667, 0.1667, 0.2607], ["H", 0.3333, 0.5, 0.2607], ["H", 0.5, 0.8333, 0.2607], ["H", 0.6667, 0.6667, 0.2607], ["H", 0.6667, 0.1667, 0.2607], ["H", 0.8333, 0.5, 0.2607], ["H", 0.0, 0.8333, 0.2607], ["H", 1.0, 0.3333, 0.2607], ["O", 0.1568, 0.3609, 0.6459], ["O", 0.2982, 0.7252, 0.7842], ["O", 0.6622, 0.3122, 0.8644], ["O", 0.6774, 0.1871, 0.7398], ["O", 0.6751, 0.6093, 0.8054], ["Mg", 0.6752, 0.6938, 0.6662], ["O", 0.6668, 0.7268, 0.7437], ["O", 0.833, 0.1801, 0.647], ["O", 0.6864, 0.5197, 0.9083], ["O", 0.3645, 0.5199, 0.8108], ["O", 0.1636, 0.8834, 0.6438], ["Mg", 0.3381, 0.5228, 0.673], ["O", 0.688, 0.5299, 0.6892], ["O", 0.963, 0.5587, 0.8573], ["Mg", 0.583, 0.5197, 0.7278], ["O", 0.4838, 0.0101, 0.7972], ["Ti", 0.6351, 0.83, 0.7184], ["Mg", 0.8148, 0.4536, 0.8877], ["Ti", 0.6706, 0.1686, 0.9342], ["O", 0.489, 0.2756, 0.8037], ["Mg", 0.3419, 0.0276, 0.6674], ["O", 0.042, 0.6634, 0.9107], ["O", 0.3182, 0.3409, 0.914], ["O", 0.1739, 0.8122, 0.9585], ["O", 0.214, 0.0256, 0.7996], ["O", 0.9382, 0.9245, 0.7897], ["O", 0.5932, 0.8107, 0.8013], ["O", 0.188, 0.2363, 0.7466], ["Mg", 0.1634, 0.0088, 0.8711], ["Ti", 0.8449, 0.5341, 0.6724], ["O", 0.1521, 0.4581, 0.6953], ["O", 0.8473, 0.6912, 0.6464], ["Ti", 0.0763, 0.0771, 0.81], ["Ti", 0.5081, 0.8754, 0.8847], ["O", 0.0466, 0.0416, 0.8458], ["O", 0.1523, 0.998, 0.9137], ["Ti", 0.1522, 0.6956, 0.8741], ["O", 0.659, 0.3246, 0.9597], ["O", 0.8064, 0.8772, 0.6953], ["Mg", 0.8182, 0.9747, 0.9344], ["O", 0.97, 0.9944, 0.6477], ["O", 0.68, 0.3639, 0.6479], ["O", 0.5061, 0.5089, 0.6469], ["Ti", 0.6631, 0.4889, 0.946], ["Ti", 0.1404, 0.1312, 0.9361], ["O", 0.8236, 0.6424, 0.9601], ["O", 0.1232, 0.8944, 0.7432], ["O", 0.1777, 0.499, 0.9181], ["O", 0.769, 0.4134, 0.8046], ["Ti", 0.1562, 0.8053, 0.715], ["Ti", 0.2106, 0.465, 0.8311], ["Ti", 0.0246, 0.8753, 0.6662], ["Mg", 0.5018, 0.8261, 0.9447], ["Mg", 0.9698, 0.8034, 0.9318], ["O", 0.8433, 0.3945, 0.6963], ["Ti", 0.4816, 0.8554, 0.7823], ["O", 0.0039, 0.154, 0.9206], ["O", 0.3544, 0.1859, 0.8663], ["O", 0.5178, 0.6997, 0.6938], ["Mg", 0.9882, 0.3188, 0.9351], ["O", 0.3447, 0.9055, 0.7021], ["O", 0.2411, 0.6204, 0.8523], ["Mg", 0.742, 0.7869, 0.7834], ["O", 0.8133, 0.1652, 0.9592], ["O", 0.1593, 0.2703, 0.804], ["O", 0.0229, 0.503, 0.9603], ["Mg", 0.4979, 0.8473, 0.6647], ["O", 0.9927, 0.9789, 0.9591], ["O", 0.5087, 0.4897, 0.961], ["O", 0.9747, 0.4906, 0.648], ["Mg", 0.0614, 0.8441, 0.7823], ["Ti", 0.9402, 0.5198, 0.8179], ["Ti", 0.2899, 0.3771, 0.7737], ["O", 0.022, 0.6574, 0.7909], ["O", 0.7171, 0.4679, 0.7503], ["Ti", 0.3988, 0.1066, 0.7884], ["O", 0.958, 0.1911, 0.6943], ["Ti", 0.0234, 0.3604, 0.6694], ["O", 0.6716, 0.8515, 0.9618], ["O", 0.9933, 0.7087, 0.6899], ["O", 0.3265, 0.6552, 0.9606], ["Ti", 0.3165, 0.4865, 0.9357], ["O", 0.8099, 0.3034, 0.914], ["O", 0.2157, 0.3557, 0.8607], ["O", 0.4963, 0.0125, 0.6462], ["O", 0.1563, 0.9914, 0.6917], ["O", 0.3727, 0.2056, 0.6473], ["O", 0.5191, 0.1802, 0.6929], ["Ti", 0.8031, 0.3697, 0.7365], ["O", 0.3323, 0.7937, 0.9052], ["Ti", 0.5041, 0.3608, 0.6697], ["O", 0.5377, 0.8999, 0.7433], ["Ti", 0.5091, 0.0661, 0.7228], ["O", 0.0621, 0.4575, 0.8079], ["Mg", 0.6645, 0.1812, 0.6655], ["O", 0.5071, 0.1414, 0.9126], ["O", 0.6595, 0.0044, 0.6917], ["Ti", 0.1374, 0.5805, 0.7695], ["Ti", 0.83, 0.0309, 0.6742], ["O", 0.3974, 0.1055, 0.7474], ["O", 0.1819, 0.3373, 0.9606], ["O", 0.489, 0.6478, 0.9186], ["O", 0.6746, 0.8583, 0.646], ["Mg", 0.2159, 0.0939, 0.7297], ["Mg", 0.0849, 0.3286, 0.7294], ["O", 0.4178, 0.3908, 0.6983], ["Ti", 0.1547, 0.6482, 0.9389], ["O", 0.2296, 0.4853, 0.757], ["Mg", 0.5443, 0.6513, 0.8304], ["O", 0.5085, 0.9996, 0.8607], ["O", 0.5889, 0.7783, 0.8674], ["Ti", 0.3636, 0.3561, 0.8752], ["O", 0.3499, 0.675, 0.6476], ["O", 0.1376, 0.6606, 0.7352], ["O", 0.2927, 0.139, 0.9605], ["O", 0.6344, 0.9795, 0.9138], ["O", 0.4936, 0.9995, 0.9598], ["O", 0.5204, 0.5193, 0.8657], ["Mg", 0.3321, 0.0061, 0.9381], ["O", 0.9631, 0.397, 0.751], ["Ti", 0.6317, 0.4476, 0.7884], ["Ti", 0.6311, 0.6733, 0.8951], ["Ti", 0.5129, 0.1642, 0.8727], ["O", 0.4719, 0.4346, 0.764], ["O", 0.1752, 0.8463, 0.8595], ["O", 0.7994, 0.8025, 0.9097]]}, "structure_after_r2scan": {"lattice_angstrom": [[9.567, 5.524, 0.0], [-9.567, 5.524, 0.0], [0.0, 0.0, 46.225]], "sites_fractional": [["Ga", 0.9991, 0.502, 0.6078], ["Ga", 0.1669, 0.8381, 0.6047], ["Ga", 0.9969, 0.0027, 0.6074], ["Ga", 0.1658, 0.3368, 0.6063], ["Ga", 0.3342, 0.6681, 0.6088], ["Ga", 0.3378, 0.1731, 0.6076], ["Ga", 0.4996, 0.5031, 0.6064], ["Ga", 0.6673, 0.8398, 0.6067], ["Ga", 0.4988, 0.0021, 0.6065], ["Ga", 0.669, 0.3401, 0.6071], ["Ga", 0.8349, 0.6717, 0.6061], ["Ga", 0.8333, 0.1702, 0.6066], ["N", 0.1664, 0.6687, 0.5941], ["N", 0.3343, 0.0057, 0.5926], ["N", 0.1672, 0.1685, 0.5945], ["N", 0.3333, 0.5018, 0.5929], ["N", 0.499, 0.8357, 0.5928], ["N", 0.5027, 0.3383, 0.5928], ["N", 0.667, 0.6709, 0.5934], ["N", 0.8344, 0.0054, 0.5927], ["N", 0.667, 0.1717, 0.5935], ["N", 0.8352, 0.505, 0.5931], ["N", 0.9991, 0.8383, 0.5924], ["N", 0.999, 0.3367, 0.5928], ["Ga", 0.1669, 0.6663, 0.5514], ["Ga", 0.3341, 0.0013, 0.5507], ["Ga", 0.1668, 0.1667, 0.5514], ["Ga", 0.3335, 0.5006, 0.551], ["Ga", 0.4996, 0.8333, 0.551], ["Ga", 0.5005, 0.3339, 0.5508], ["Ga", 0.6666, 0.6673, 0.551], ["Ga", 0.8335, 0.0007, 0.5507], ["Ga", 0.6667, 0.1674, 0.5511], ["Ga", 0.8337, 0.5005, 0.5509], ["Ga", 0.9995, 0.8341, 0.5505], ["Ga", 0.9997, 0.3338, 0.5508], ["N", 0.0, 0.5, 0.5369], ["N", 0.1667, 0.8333, 0.5369], ["N", 0.0, 0.0, 0.5369], ["N", 0.1667, 0.3333, 0.5369], ["N", 0.3333, 0.6667, 0.5369], ["N", 0.3333, 0.1667, 0.5369], ["N", 0.5, 0.5, 0.5369], ["N", 0.6667, 0.8333, 0.5369], ["N", 0.5, 0.0, 0.5369], ["N", 0.6667, 0.3333, 0.5369], ["N", 0.8333, 0.6667, 0.5369], ["N", 0.8333, 0.1667, 0.5369], ["Ga", 0.0, 0.5, 0.4946], ["Ga", 0.1667, 0.8333, 0.4946], ["Ga", 0.0, 0.0, 0.4946], ["Ga", 0.1667, 0.3333, 0.4946], ["Ga", 0.3333, 0.6667, 0.4946], ["Ga", 0.3333, 0.1667, 0.4946], ["Ga", 0.5, 0.5, 0.4946], ["Ga", 0.6667, 0.8333, 0.4946], ["Ga", 0.5, 0.0, 0.4946], ["Ga", 0.6667, 0.3333, 0.4946], ["Ga", 0.8333, 0.6667, 0.4946], ["Ga", 0.8333, 0.1667, 0.4946], ["N", 0.1667, 0.6667, 0.4808], ["N", 0.3333, 1.0, 0.4808], ["N", 0.1667, 0.1667, 0.4808], ["N", 0.3333, 0.5, 0.4808], ["N", 0.5, 0.8333, 0.4808], ["N", 0.5, 0.3333, 0.4808], ["N", 0.6667, 0.6667, 0.4808], ["N", 0.8333, 1.0, 0.4808], ["N", 0.6667, 0.1667, 0.4808], ["N", 0.8333, 0.5, 0.4808], ["N", 0.0, 0.8333, 0.4808], ["N", 1.0, 0.3333, 0.4808], ["Ga", 0.1667, 0.6667, 0.4384], ["Ga", 0.3333, 1.0, 0.4384], ["Ga", 0.1667, 0.1667, 0.4384], ["Ga", 0.3333, 0.5, 0.4384], ["Ga", 0.5, 0.8333, 0.4384], ["Ga", 0.5, 0.3333, 0.4384], ["Ga", 0.6667, 0.6667, 0.4384], ["Ga", 0.8333, 1.0, 0.4384], ["Ga", 0.6667, 0.1667, 0.4384], ["Ga", 0.8333, 0.5, 0.4384], ["Ga", 0.0, 0.8333, 0.4384], ["Ga", 1.0, 0.3333, 0.4384], ["N", 0.0, 0.5, 0.4246], ["N", 0.1667, 0.8333, 0.4246], ["N", 0.0, 0.0, 0.4246], ["N", 0.1667, 0.3333, 0.4246], ["N", 0.3333, 0.6667, 0.4246], ["N", 0.3333, 0.1667, 0.4246], ["N", 0.5, 0.5, 0.4246], ["N", 0.6667, 0.8333, 0.4246], ["N", 0.5, 0.0, 0.4246], ["N", 0.6667, 0.3333, 0.4246], ["N", 0.8333, 0.6667, 0.4246], ["N", 0.8333, 0.1667, 0.4246], ["Ga", 0.0, 0.5, 0.3822], ["Ga", 0.1667, 0.8333, 0.3822], ["Ga", 0.0, 0.0, 0.3822], ["Ga", 0.1667, 0.3333, 0.3822], ["Ga", 0.3333, 0.6667, 0.3822], ["Ga", 0.3333, 0.1667, 0.3822], ["Ga", 0.5, 0.5, 0.3822], ["Ga", 0.6667, 0.8333, 0.3822], ["Ga", 0.5, 0.0, 0.3822], ["Ga", 0.6667, 0.3333, 0.3822], ["Ga", 0.8333, 0.6667, 0.3822], ["Ga", 0.8333, 0.1667, 0.3822], ["N", 0.1667, 0.6667, 0.3684], ["N", 0.3333, 1.0, 0.3684], ["N", 0.1667, 0.1667, 0.3684], ["N", 0.3333, 0.5, 0.3684], ["N", 0.5, 0.8333, 0.3684], ["N", 0.5, 0.3333, 0.3684], ["N", 0.6667, 0.6667, 0.3684], ["N", 0.8333, 1.0, 0.3684], ["N", 0.6667, 0.1667, 0.3684], ["N", 0.8333, 0.5, 0.3684], ["N", 0.0, 0.8333, 0.3684], ["N", 1.0, 0.3333, 0.3684], ["H", 0.3333, 1.0, 0.3463], ["H", 0.1667, 0.1667, 0.3463], ["H", 0.3333, 0.5, 0.3463], ["H", 0.5, 0.8333, 0.3463], ["H", 0.6667, 0.6667, 0.3463], ["H", 0.6667, 0.1667, 0.3463], ["H", 0.8333, 0.5, 0.3463], ["H", 0.0, 0.8333, 0.3463], ["H", 1.0, 0.3333, 0.3463], ["Ga", 1.0, 0.4956, 0.0006], ["Ga", 0.1689, 0.8289, 0.999], ["Ga", 0.9995, 0.9947, 0.9994], ["Ga", 0.168, 0.3303, 0.0007], ["Ga", 0.3333, 0.6626, 0.0013], ["Ga", 0.3296, 0.1625, 0.9992], ["Ga", 0.5011, 0.4966, 0.0012], ["Ga", 0.6688, 0.8319, 0.9997], ["Ga", 0.4992, 0.9967, 0.9994], ["Ga", 0.6648, 0.3254, 0.0008], ["Ga", 0.8339, 0.6631, 0.0006], ["Ga", 0.8301, 0.16, 0.9994], ["N", 0.1662, 0.6628, 0.0142], ["N", 0.3322, 0.9965, 0.0134], ["N", 0.1641, 0.1625, 0.014], ["N", 0.3347, 0.4969, 0.0143], ["N", 0.4992, 0.8304, 0.0139], ["N", 0.4984, 0.3274, 0.0138], ["N", 0.6681, 0.6642, 0.0141], ["N", 0.8362, 0.9985, 0.014], ["N", 0.6657, 0.1616, 0.0141], ["N", 0.8326, 0.4946, 0.0137], ["N", 0.0019, 0.8289, 0.0131], ["N", 0.9988, 0.3283, 0.0133], ["Ga", 0.1667, 0.6668, 0.0562], ["Ga", 0.3333, 0.9996, 0.0556], ["Ga", 0.1662, 0.1658, 0.056], ["Ga", 0.3336, 0.4997, 0.0565], ["Ga", 0.5002, 0.8335, 0.0559], ["Ga", 0.4994, 0.332, 0.0561], ["Ga", 0.667, 0.667, 0.0562], ["Ga", 0.834, 0.0001, 0.0559], ["Ga", 0.6664, 0.1657, 0.0561], ["Ga", 0.8333, 0.4993, 0.0561], ["Ga", 0.0007, 0.8331, 0.0558], ["Ga", 0.9996, 0.3323, 0.0558], ["N", 0.0, 0.5, 0.07], ["N", 0.1667, 0.8333, 0.07], ["N", 0.0, 0.0, 0.07], ["N", 0.1667, 0.3333, 0.07], ["N", 0.3333, 0.6667, 0.07], ["N", 0.3333, 0.1667, 0.07], ["N", 0.5, 0.5, 0.07], ["N", 0.6667, 0.8333, 0.07], ["N", 0.5, 0.0, 0.07], ["N", 0.6667, 0.3333, 0.07], ["N", 0.8333, 0.6667, 0.07], ["N", 0.8333, 0.1667, 0.07], ["Ga", 0.0, 0.5, 0.1124], ["Ga", 0.1667, 0.8333, 0.1124], ["Ga", 0.0, 0.0, 0.1124], ["Ga", 0.1667, 0.3333, 0.1124], ["Ga", 0.3333, 0.6667, 0.1124], ["Ga", 0.3333, 0.1667, 0.1124], ["Ga", 0.5, 0.5, 0.1124], ["Ga", 0.6667, 0.8333, 0.1124], ["Ga", 0.5, 0.0, 0.1124], ["Ga", 0.6667, 0.3333, 0.1124], ["Ga", 0.8333, 0.6667, 0.1124], ["Ga", 0.8333, 0.1667, 0.1124], ["N", 0.1667, 0.6667, 0.1262], ["N", 0.3333, 1.0, 0.1262], ["N", 0.1667, 0.1667, 0.1262], ["N", 0.3333, 0.5, 0.1262], ["N", 0.5, 0.8333, 0.1262], ["N", 0.5, 0.3333, 0.1262], ["N", 0.6667, 0.6667, 0.1262], ["N", 0.8333, 1.0, 0.1262], ["N", 0.6667, 0.1667, 0.1262], ["N", 0.8333, 0.5, 0.1262], ["N", 0.0, 0.8333, 0.1262], ["N", 1.0, 0.3333, 0.1262], ["Ga", 0.1667, 0.6667, 0.1686], ["Ga", 0.3333, 1.0, 0.1686], ["Ga", 0.1667, 0.1667, 0.1686], ["Ga", 0.3333, 0.5, 0.1686], ["Ga", 0.5, 0.8333, 0.1686], ["Ga", 0.5, 0.3333, 0.1686], ["Ga", 0.6667, 0.6667, 0.1686], ["Ga", 0.8333, 1.0, 0.1686], ["Ga", 0.6667, 0.1667, 0.1686], ["Ga", 0.8333, 0.5, 0.1686], ["Ga", 0.0, 0.8333, 0.1686], ["Ga", 1.0, 0.3333, 0.1686], ["N", 0.0, 0.5, 0.1824], ["N", 0.1667, 0.8333, 0.1824], ["N", 0.0, 0.0, 0.1824], ["N", 0.1667, 0.3333, 0.1824], ["N", 0.3333, 0.6667, 0.1824], ["N", 0.3333, 0.1667, 0.1824], ["N", 0.5, 0.5, 0.1824], ["N", 0.6667, 0.8333, 0.1824], ["N", 0.5, 0.0, 0.1824], ["N", 0.6667, 0.3333, 0.1824], ["N", 0.8333, 0.6667, 0.1824], ["N", 0.8333, 0.1667, 0.1824], ["Ga", 0.0, 0.5, 0.2247], ["Ga", 0.1667, 0.8333, 0.2247], ["Ga", 0.0, 0.0, 0.2247], ["Ga", 0.1667, 0.3333, 0.2247], ["Ga", 0.3333, 0.6667, 0.2247], ["Ga", 0.3333, 0.1667, 0.2247], ["Ga", 0.5, 0.5, 0.2247], ["Ga", 0.6667, 0.8333, 0.2247], ["Ga", 0.5, 0.0, 0.2247], ["Ga", 0.6667, 0.3333, 0.2247], ["Ga", 0.8333, 0.6667, 0.2247], ["Ga", 0.8333, 0.1667, 0.2247], ["N", 0.1667, 0.6667, 0.2386], ["N", 0.3333, 1.0, 0.2386], ["N", 0.1667, 0.1667, 0.2386], ["N", 0.3333, 0.5, 0.2386], ["N", 0.5, 0.8333, 0.2386], ["N", 0.5, 0.3333, 0.2386], ["N", 0.6667, 0.6667, 0.2386], ["N", 0.8333, 1.0, 0.2386], ["N", 0.6667, 0.1667, 0.2386], ["N", 0.8333, 0.5, 0.2386], ["N", 0.0, 0.8333, 0.2386], ["N", 1.0, 0.3333, 0.2386], ["H", 0.3333, 1.0, 0.2607], ["H", 0.1667, 0.1667, 0.2607], ["H", 0.3333, 0.5, 0.2607], ["H", 0.5, 0.8333, 0.2607], ["H", 0.6667, 0.6667, 0.2607], ["H", 0.6667, 0.1667, 0.2607], ["H", 0.8333, 0.5, 0.2607], ["H", 0.0, 0.8333, 0.2607], ["H", 1.0, 0.3333, 0.2607], ["O", 0.1558, 0.3525, 0.6457], ["O", 0.2975, 0.7035, 0.7839], ["O", 0.6656, 0.3141, 0.864], ["O", 0.6782, 0.1708, 0.7397], ["O", 0.6722, 0.5889, 0.8055], ["Mg", 0.6745, 0.6838, 0.6663], ["O", 0.6625, 0.7072, 0.7432], ["O", 0.8326, 0.1715, 0.6472], ["O", 0.6903, 0.5172, 0.9083], ["O", 0.3629, 0.498, 0.8112], ["O", 0.1644, 0.8735, 0.6438], ["Mg", 0.3356, 0.5132, 0.6725], ["O", 0.6872, 0.5184, 0.6892], ["O", 0.9654, 0.5497, 0.857], ["Mg", 0.5812, 0.5017, 0.7281], ["O", 0.4819, 0.9894, 0.7968], ["Ti", 0.6333, 0.8142, 0.7184], ["Mg", 0.8172, 0.4507, 0.8878], ["Ti", 0.6758, 0.1663, 0.9339], ["O", 0.4879, 0.2544, 0.8036], ["Mg", 0.3416, 0.0187, 0.6674], ["O", 0.0514, 0.6586, 0.91], ["O", 0.3195, 0.3345, 0.9144], ["O", 0.1743, 0.8094, 0.9582], ["O", 0.2119, 0.0051, 0.7991], ["O", 0.9355, 0.9015, 0.7892], ["O", 0.591, 0.791, 0.801], ["O", 0.1845, 0.2146, 0.7467], ["Mg", 0.1701, 0.9974, 0.8709], ["Ti", 0.844, 0.522, 0.6723], ["O", 0.1505, 0.4429, 0.6954], ["O", 0.8466, 0.6816, 0.6466], ["Ti", 0.0733, 0.0547, 0.8097], ["Ti", 0.5191, 0.8792, 0.8841], ["O", 0.0448, 0.0171, 0.8455], ["O", 0.1555, 0.9941, 0.9136], ["Ti", 0.1548, 0.6815, 0.8735], ["O", 0.6642, 0.3257, 0.9597], ["O", 0.8033, 0.8648, 0.6955], ["Mg", 0.8208, 0.9723, 0.9343], ["O", 0.969, 0.983, 0.6481], ["O", 0.6793, 0.3552, 0.6479], ["O", 0.5053, 0.501, 0.6469], ["Ti", 0.6667, 0.4882, 0.9462], ["Ti", 0.1445, 0.1296, 0.9357], ["O", 0.8268, 0.6423, 0.9602], ["O", 0.1251, 0.8748, 0.7428], ["O", 0.1834, 0.4987, 0.9178], ["O", 0.7701, 0.3946, 0.8041], ["Ti", 0.1574, 0.7873, 0.7143], ["Ti", 0.2088, 0.4463, 0.831], ["Ti", 0.0256, 0.8643, 0.6662], ["Mg", 0.5023, 0.8248, 0.9435], ["Mg", 0.9756, 0.8051, 0.9329], ["O", 0.8416, 0.3817, 0.6962], ["Ti", 0.4796, 0.8357, 0.7817], ["O", 0.0076, 0.1527, 0.9207], ["O", 0.3566, 0.178, 0.8666], ["O", 0.5162, 0.6881, 0.6933], ["Mg", 0.9923, 0.3171, 0.9352], ["O", 0.3452, 0.8909, 0.7013], ["O", 0.242, 0.603, 0.8521], ["Mg", 0.7384, 0.7652, 0.7829], ["O", 0.8168, 0.1648, 0.9594], ["O", 0.1577, 0.2481, 0.8041], ["O", 0.025, 0.5002, 0.9605], ["Mg", 0.4968, 0.8387, 0.665], ["O", 0.9953, 0.9777, 0.9591], ["O", 0.5102, 0.4865, 0.9611], ["O", 0.9737, 0.4805, 0.648], ["Mg", 0.0601, 0.8232, 0.7816], ["Ti", 0.9405, 0.5012, 0.8178], ["Ti", 0.2873, 0.3543, 0.7738], ["O", 0.0212, 0.6364, 0.7902], ["O", 0.7151, 0.4496, 0.7504], ["Ti", 0.3971, 0.0858, 0.788], ["O", 0.9555, 0.1783, 0.6944], ["Ti", 0.0214, 0.3489, 0.6694], ["O", 0.671, 0.8503, 0.9615], ["O", 0.9933, 0.6962, 0.6897], ["O", 0.3296, 0.6545, 0.9606], ["Ti", 0.3215, 0.4835, 0.9356], ["O", 0.8157, 0.3023, 0.9139], ["O", 0.2115, 0.3376, 0.8609], ["O", 0.4965, 0.0046, 0.6461], ["O", 0.1574, 0.9793, 0.6917], ["O", 0.3733, 0.1972, 0.6473], ["O", 0.5188, 0.1676, 0.6932], ["Ti", 0.8022, 0.3533, 0.7363], ["O", 0.3513, 0.7966, 0.9053], ["Ti", 0.5044, 0.3532, 0.6695], ["O", 0.5359, 0.8832, 0.743], ["Ti", 0.5104, 0.0505, 0.7222], ["O", 0.0591, 0.4359, 0.8077], ["Mg", 0.6637, 0.1722, 0.6655], ["O", 0.5129, 0.1418, 0.9124], ["O", 0.657, 0.9939, 0.6919], ["Ti", 0.1355, 0.5602, 0.7686], ["Ti", 0.8269, 0.0189, 0.6743], ["O", 0.3976, 0.0879, 0.7473], ["O", 0.1846, 0.3372, 0.9606], ["O", 0.4939, 0.6415, 0.9191], ["O", 0.6739, 0.8502, 0.6462], ["Mg", 0.2159, 0.0741, 0.73], ["Mg", 0.084, 0.3098, 0.729], ["O", 0.4185, 0.3802, 0.6984], ["Ti", 0.1581, 0.6434, 0.9394], ["O", 0.2271, 0.4632, 0.7572], ["Mg", 0.5419, 0.6354, 0.8305], ["O", 0.5179, 0.0022, 0.8597], ["O", 0.5926, 0.7734, 0.8675], ["Ti", 0.3639, 0.3472, 0.8756], ["O", 0.3497, 0.6675, 0.6475], ["O", 0.1398, 0.6421, 0.7342], ["O", 0.2945, 0.1374, 0.9604], ["O", 0.6452, 0.9829, 0.9134], ["O", 0.497, 0.9996, 0.9595], ["O", 0.519, 0.511, 0.8661], ["Mg", 0.3365, 0.0061, 0.9379], ["O", 0.9625, 0.3802, 0.7509], ["Ti", 0.6301, 0.4273, 0.7885], ["Ti", 0.6347, 0.6699, 0.8952], ["Ti", 0.5188, 0.1629, 0.8725], ["O", 0.4701, 0.4142, 0.7642], ["O", 0.1864, 0.8365, 0.8595], ["O", 0.8017, 0.7991, 0.9102]]}, "definitions": "The barrier for holes is the channel's valence edge less the insulator's, and that for electrons is the insulator's conduction edge less the channel's. By our own rule, the glass's valence edge passes over one filled level for every 20 anions, which in oxides usually puts it 0.2 to 0.7 eV under the highest, and with nitrogen can put it further. Its conduction edge passes over up to as many empty levels that are spread over fewer than ten atoms.", "notes_on_the_results": {"known_limit": "Against 12 measured cases on GaN and SiC, ten of this method's conduction edges were within about 0.8 eV, as often high as low. MgO's was about 3 eV too low, and that of an oxide of Al and Ti 1.5 eV too high. So a change in the barrier for electrons between insulators was no better than predicting none. "}, "run_times": ["r²SCAN and HSE06 on the channel's crystal (4 atoms): 11 s on 16 vCPUs (Intel Xeon).", "melt, quench and vibrations of the glass with PET-MAD, 6 runs (112 atoms): 1,407 to 3,600 s each on 4 vCPUs (AMD EPYC, Intel Xeon).", "r²SCAN relaxation of the glass in the DFT code, 6 runs (112 atoms): 219 to 742 s each on 16 vCPUs (AMD EPYC, Intel Xeon).", "levels of the glass in the DFT code, once with HSE06 and twice with dielectric-dependent PBE0, 6 runs (112 atoms): 302 to 437 s each on 16 vCPUs (AMD EPYC).", "melt and quench of the insulator on the channel with PET-MAD, 10 runs (294 atoms): 836 to 1,898 s each on 16 vCPUs (AMD EPYC, Intel Xeon).", "r²SCAN relaxation of the stack in the DFT code, 10 runs (384 atoms): 339 to 1,080 s each on 16 vCPUs (AMD EPYC, Intel Xeon)."]}